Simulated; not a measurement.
{"formula": "Mg2RhZn", "space_group": "Pm", "property": "optical response and colour of a metal", "method": {"name": "r²SCAN", "program": "dft", "known_error": "In our tests on 21 metals, its reflectance near 633 nm missed the measured one by 4 percentage points in the median, but by 19 to 28 in copper, TiN and AuAl₂, and in an earlier test by 38 in VN."}, "notes": ["The spectrum is that of independent particles, without local fields or spin–orbit coupling. The free electrons' damping isn't calculated, but taken as 0.1 eV. The transitions between bands are smeared by 0.1 eV, and their lifetimes, which would smooth peaks and dips, are left out.", "A reflectance is a flat surface's at normal incidence, and the colour is that of its mirror reflection in daylight. They and ε are means over polarisations. The film is free-standing and has that mean ε, and the sunlight is AM1.5G. The sphere is far smaller than the wavelength, and a value for a range is a mean over photon energy. The dip is the lowest clear local minimum from 390 to 750 nm, and its place is only rough.", "The lowest plasmon is taken as the first energy at which ε₁ rises through zero with an ε₂ under 2, or under 5 if that zero is sharp. The strongest peak of energy loss can lie far higher. Over 8 eV ε₁ often grazes zero, so the plasmon can be many eV wide, and another zero could have counted. Its energy hasn't been tested against measurement."], "caution": "The crystal's structure or ground state is in some doubt; see the notes after the results.", "values": {"unscreened_plasma_energy_of_free_electrons_eV": 4.32, "least_unscreened_plasma_energy_over_polarisations_eV": 3.31, "polarisation_of_plasmon_and_onset": "in the direction in which the crystal conducts best", "lowest_plasmon_eV": 13.41, "interband_onset_eV": null, "reflectance_percent": {"450 nm": 46, "550 nm": 52, "633 nm": 54, "650 nm": 54}, "permittivity_at_633_nm": {"ε1": -2.6, "ε2": 15}, "dip_in_reflectance": {"wavelength_nm": 450, "reflectance_percent": 46}, "interband_ε2": {"0.5 eV": 70, "0.75 eV": 54, "1 eV": 35, "1.25 eV": 25, "1.5 eV": 20, "2 eV": 15, "3 eV": 14, "5 eV": 5.3}, "plasmonic_quality_−ε1/ε2_at_633_nm": 0.17, "colour_CIELAB": {"L*": 77, "a*": -1, "b*": 6, "C*": 6}, "sunlight_absorbed_by_an_opaque_piece_percent": 40, "daylight_through_a_10_nm_film_percent": 30, "width_of_hyperbolic_range_eV": 0.0, "absorption_of_a_small_sphere_in_water_um2_per_um3": {"400 to 700 nm": 18, "700 to 1350 nm": 5.7}, "mean_interband_ε2_from_800_to_2500_nm": 39}, "structure": {"cell": {"a": 5.253, "b": 4.429, "c": 5.48, "beta": 97.44}, "sites": [["Mg", "1a", 0, 0, 0], ["Mg", "1a", 0.4604, 0, 0.7186], ["Mg", "1b", 0.2277, 0.5, 0.4136], ["Mg", "1b", 0.7257, 0.5, 0.1886], ["Rh", "1a", 0.9337, 0, 0.498], ["Rh", "1b", 0.2624, 0.5, 0.9127], ["Zn", "1a", 0.4681, 0, 0.2186], ["Zn", "1b", 0.7909, 0.5, 0.6974]], "relaxed_in": "r²SCAN", "starting_structure": "a calculated one from the Alexandria database"}, "ground_state": {"method": "r²SCAN", "program": "dft", "energy_above_hull_meV_per_atom": 49, "magnetic_order": "none"}, "notes_on_the_results": {"notes": ["The free electrons' plasma energy is 4.32 eV (5.1 along b, 4.4 at 37° from c and 3.3 at 44° from a). The plasmon is given for light polarised in the direction in which the crystal conducts best. With the transitions between bands, the lowest plasmon lies at 13.41 eV, where that polarisation's ε₁ rises through zero and ε₂, with the free electrons' part, is 0.93.", "For light polarised in the direction in which the crystal conducts best, the ε₂ of the transitions between bands is already over 1 at 0.3 eV, the lowest energy that is looked at, so no onset is given. A clear window, in which it stays under 1 just above the plasmon, is looked for only where the plasmon lies under 5 eV.", "At 633 nm, by axis, ε is −6.8 + 18i along b, −4.5 + 13i at 31° from a and 3.3 + 15i at 38° from c. Depending on the polarisation, the reflectance runs from 46 to 60%, a contrast of 14 points.", "The absorption of a small sphere of it in water has no strong, clear peak between 0.5 and 5 eV, but rises to 99 μm² per μm³ by 5 eV. The sphere's plasmon needs ε₁ near −3.5 and a small ε₂.", "From 1.69 eV to 3.14 eV, ε₁ is negative for one polarisation and positive for another, and that is the widest of several such stretches. But to count as hyperbolic it has to be larger in size than ε₂ in both, and no such range is 0.05 eV wide. Within that stretch it comes nearest at 2.04 eV, where ε is −7.0 + 17i along b and 3.8 + 16i at 38° from c.", "The remaining notes are on the crystal's structure and ground state.", "The crystal lies 49 meV per atom above another structure of this formula, one from OQMD in space group Cmcm."]}, "run_times": {"this_property": ["r²SCAN single point with independent-particle optics (8 atoms, 448 k-points, 112-point k-mesh for the optics, 99 bands, k·p interpolation between the k-points): 2.4 min on 4 vCPUs (Intel Xeon)."]}}